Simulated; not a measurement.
{"formula": "Mn3RhSe6", "space_group": "R3", "property": "magnetic moments under pressure", "method": {"name": "r²SCAN, from cells of slightly less and more volume with the shape and atoms relaxed, at 0 K", "program": "dft", "known_error": "In our tests of r²SCAN on three strongly magnetic metals, the net moment's fall with pressure was within 12% of the measured one in two of them, but three times too small in YFe₂, and in 29 crystals whose d ln m/d ln V was 1 or more, another meta-GGA found no magnetic order in half, and typically differed by a factor of two in the rest."}, "notes": ["The remaining notes are on the crystal's structure and ground state.", "Without a U, r²SCAN can turn an insulating sulfide or selenide with moments into a metal, as r²SCAN did GaV₄S₈ in our tests, though most such metals had no gap in HSE06 either.", "r²SCAN can give a metal moments that are too large, or that the real one lacks, and can choose the wrong order."], "caution": "The crystal's structure or ground state is in some doubt; see the notes after the results.", "structure": {"cell": {"a": 6.446, "c": 17.123}, "sites": [["Mn", "3a", 0, 0, 0], ["Mn", "3a", 0, 0, 0.191], ["Mn", "3a", 0, 0, 0.4947], ["Rh", "3a", 0, 0, 0.6854], ["Se", "9b", 0.0074, 0.698, 0.5933], ["Se", "9b", 0.0236, 0.3475, 0.7579]], "relaxed_in": "r²SCAN", "starting_structure": "a calculated one from the Alexandria database"}, "values": {"log_moment_slope_with_log_volume": 0.59, "hydrostatic_bulk_modulus_GPa": 76.2}, "ground_state": {"method": "r²SCAN", "program": "dft", "energy_above_hull_meV_per_atom": 69, "magnetic_order": "ferromagnetic"}, "notes_on_the_results": {"notes": ["With 2% less and more volume (steps of 0.02 in ln V), and the shape and atoms relaxed, in the same magnetic order, the pressure changes by +1.59 and −1.46 GPa, which is a bulk modulus of 76.2 GPa. Each 1% of volume changes a by 0.31% and c by 0.39%.", "The integral of the spin density's size, which is 1.36 μB per atom, changes by −1.16% when squeezed and by +1.19% when stretched, so d ln m/d ln V is 0.59. The net moment doesn't change.", "The remaining notes are on the crystal's structure and ground state.", "The Mn ions lie on a symmetry axis and, by a rough count from the net moment, may have their d level partly filled, and no run started from a Jahn–Teller distortion that alternates from ion to ion. So r²SCAN could have missed a gap that needs such a distortion, or an order of the orbitals or charges."]}, "run_times": {"this_property": ["r²SCAN relaxation in a fixed cell, 5 runs (10 atoms, 448 k-points, spin-polarised): from 42 s (2 steps) to 60 s (4 steps) on 16 vCPUs (AMD EPYC), summing to 4.3 min."]}}